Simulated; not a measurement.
{"formula": "C12H13CsO9", "space_group": "P-1", "property": "spin–orbit splittings at the band edges", "method": {"name": "r²SCAN with spin–orbit coupling", "program": "dft", "known_error": "In our tests on 11 semiconductors with no atom heavier than tellurium, r²SCAN's split-off energies were typically 5% under the measured ones (in Carrier and Wei, arXiv:cond-mat/0403409), while its gaps are usually too narrow, and its spin splittings have had only one test against measurement (Sakano et al., arXiv:1205.3005)."}, "notes": ["The bands, and so the gap, were made self-consistent with spin–orbit coupling, with no atom moved.", "The crystal has an inversion, which with time reversal keeps every level twofold, so no band's spins are split.", "Coordinates of k are in the reciprocal axes of the conventional cell.", "The remaining notes are on the crystal's structure and ground state.", "The gap in r²SCAN+rVV10 is typically 20 to 30% too narrow, by our tests."], "structure": {"cell": {"a": 8.048, "b": 9.612, "c": 9.791, "alpha": 117.1, "beta": 93.95, "gamma": 98.92}, "sites": [["Cs", "2i", 0.2334, 0.0471, 0.3134], ["H", "2i", 0.005, 0.439, 0.8077], ["H", "2i", 0.0154, 0.4096, 0.5406], ["H", "2i", 0.0756, 0.8132, 0.4365], ["H", "2i", 0.1588, 0.1408, 0.9889], ["H", "2i", 0.1741, 0.6907, 0.0278], ["H", "2i", 0.235, 0.8328, 0.5547], ["H", "2i", 0.2529, 0.6608, 0.3249], ["H", "2i", 0.2809, 0.4674, 0.9588], ["H", "2i", 0.2912, 0.5441, 0.5017], ["H", "2i", 0.3431, 0.086, 0.771], ["H", "2i", 0.4204, 0.8095, 0.9927], ["H", "2i", 0.4736, 0.4087, 0.0739], ["H", "2i", 0.5176, 0.695, 0.7335], ["C", "2i", 0.0081, 0.7509, 0.8951], ["C", "2i", 0.1235, 0.4987, 0.7927], ["C", "2i", 0.1238, 0.4774, 0.6316], ["C", "2i", 0.1591, 0.6803, 0.9114], ["C", "2i", 0.2442, 0.2554, 0.7533], ["C", "2i", 0.2685, 0.5485, 0.6111], ["C", "2i", 0.2727, 0.4358, 0.8356], ["C", "2i", 0.3113, 0.9119, 0.8723], ["C", "2i", 0.3285, 0.7632, 0.8863], ["C", "2i", 0.4008, 0.6375, 0.7534], ["C", "2i", 0.4432, 0.5203, 0.8144], ["C", "2i", 0.4625, 0.5944, 0.2971], ["O", "2i", 0.0394, 0.2397, 0.2206], ["O", "2i", 0.0675, 0.1998, 0.9798], ["O", "2i", 0.1208, 0.1643, 0.6556], ["O", "2i", 0.1956, 0.8085, 0.448], ["O", "2i", 0.2724, 0.0218, 0.9899], ["O", "2i", 0.3011, 0.5742, 0.2411], ["O", "2i", 0.3424, 0.9214, 0.7513], ["O", "2i", 0.3665, 0.2074, 0.8052], ["O", "2i", 0.4734, 0.3052, 0.5709]], "relaxed_in": "r²SCAN+rVV10", "starting_structure": "a measured one from the Crystallography Open Database"}, "values": {"r²SCAN_gap_without_the_coupling_eV": 4.53, "r²SCAN_gap_with_the_coupling_eV": 4.53, "valence_top_at": "near k = (0.25, 0.17, −0.29)", "conduction_bottom_at": "zone-boundary point k = (0.5, −0.5, 0)", "valence_spin_splitting_meV": 0, "valence_spin_splitting_coefficient_α_eV_Å": 0, "conduction_spin_splitting_meV": 0, "conduction_spin_splitting_coefficient_α_eV_Å": 0}, "ground_state": {"method": "r²SCAN+rVV10", "program": "dft", "energy_above_hull_meV_per_atom": 151, "magnetic_order": "none"}, "notes_on_the_results": {"notes": ["Without the coupling, neither edge is a threefold level that lies clear of the other bands, so no split-off energy is given."]}, "run_times": {"this_property": ["r²SCAN single point, 2 runs (70 atoms): 9 s (18 k-points) and 22 s (64 k-points) on 16 vCPUs (AMD EPYC).", "r²SCAN single point with band energies, 3 runs (70 atoms, 18 k-points): from 13 s (bands at 15 k-points) to 32 s (bands at 76 k-points) on 16 vCPUs (AMD EPYC), summing to 72 s.", "r²SCAN+SOC single point with band energies (70 atoms, 18 k-points, with a search for the band edges over many further k-points): 39 s on 16 vCPUs (AMD EPYC).", "Together these used 38 vCPU-minutes."]}}